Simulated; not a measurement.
{"formula": "BaGa2Te2Se2", "space_group": "Cccm", "property": "dielectric response", "method": {"name": "r²SCAN perturbation theory for the field, and r²SCAN+rVV10 finite displacements for the vibrations, at 0 K", "program": "dft", "known_error": "In our tests against measurements, in r²SCAN, electronic permittivities of main-group and closed-shell compounds were typically 4% too high (65 crystals), and static ones under 20 were 4% off (85, mostly measured at room temperature)."}, "notes": ["In our tests on crystals that have gaps under 1.5 eV and no Pb or Bi, the electronic permittivity was up to 40% off.", "The indices and the reflectance, at normal incidence, hold well below the gap and above the vibrations, and the polarisability is by Clausius and Mossotti's relation. A single permittivity is a mean over directions, and the single index and the reflectance follow from the mean electronic permittivity. The principal indices are listed lowest first, and the birefringence is their spread.", "Tensors have x along a and y in the plane of a and b, and a Born tensor is that of the atom at its site's listed position, with a row for each direction of the field.", "The listed frequencies are harmonic, at Γ and transverse, with each degenerate set given once. Stability away from Γ wasn't calculated.", "The values leave out spin–orbit coupling.", "The remaining notes are on the crystal's structure and ground state.", "The gap in r²SCAN+rVV10 is typically 20 to 30% too narrow, by our tests.", "With spin–orbit coupling a gap in r²SCAN+rVV10 is usually too narrow, so it needn't be nearer the real one than the gap without."], "caution": "Some of these results are doubtful; see the notes after them.", "structure": {"cell": {"a": 6.545, "b": 11.786, "c": 11.665}, "sites": [["Ba", "4a", 0, 0, 0.25], ["Ga", "8l", 0.0122, 0.2593, 0], ["Te", "8k", 0.25, 0.25, 0.3297], ["Se", "8l", 0.2338, 0.0916, 0]], "relaxed_in": "r²SCAN+rVV10", "starting_structure": "a calculated one, made by putting other elements into a structure from the Materials Project or the Crystallography Open Database and relaxing it with the learned potential PET-OMat"}, "values": {"static_permittivity": 10.3, "electronic_permittivity": 6.45, "ionic_permittivity": 3.89, "refractive_index": 2.54, "principal_refractive_indices": [2.27, 2.581, 2.748], "birefringence": 0.478, "reflectance_below_the_gap": 0.189, "electronic_polarisability_Å3_per_formula_unit": 34.7, "static_permittivity_tensor": [[12.4, 0, 0], [0, 7.96, 0], [0, 0, 10.7]], "electronic_permittivity_tensor": [[7.55, 0, 0], [0, 5.15, 0], [0, 0, 6.66]], "born_charges_e": [{"site": "Ba", "mean": 2.7, "tensor": [[1.94, 0, 0], [0, 3.24, 0], [0, 0, 2.91]]}, {"site": "Ga", "mean": 2.58, "tensor": [[3.75, 0.28, 0], [0.05, 1.65, 0], [0, 0, 2.33]]}, {"site": "Te", "mean": -1.77, "tensor": [[-2.0, -0.35, 0], [-0.35, -1.3, 0], [0, 0, -2.03]]}, {"site": "Se", "mean": -2.15, "tensor": [[-2.72, -0.27, 0], [-0.3, -1.97, 0], [0, 0, -1.76]]}], "infrared_active_frequencies_cm-1": [35, 45, 57, 69, 75, 108, 117, 118, 144, 151, 202, 203, 207, 244, 244], "permittivity_that_each_adds": [0.22, 0.11, 0.17, 0.42, 0.22, 0.07, 0.51, 0.27, 0.01, 0.13, 1.06, 0.02, 0.4, 0.2, 0.08], "other_optical_frequencies_cm-1": [26, 39, 57, 58, 70, 75, 85, 89, 93, 96, 106, 110, 123, 124, 127, 174, 174, 176, 179, 198, 198, 226, 265, 265], "highest_polar_longitudinal_frequency_cm-1": 259}, "ground_state": {"method": "r²SCAN+rVV10", "program": "dft", "energy_above_hull_meV_per_atom": 19, "magnetic_order": "none"}, "notes_on_the_results": {"notes": ["The least direct gap is only 1.40 eV in r²SCAN+rVV10, whose gaps are usually too narrow, so the electronic permittivity and the figures that grow with it may be too large. In our tests r²SCAN's ε∞ was 7% above measurement in GaAs, but 29% in Cu₂O, whose band edge has d states.", "Of the 3.89 that the ions add to the mean permittivity, 1.06 comes from the vibration at 202 cm⁻¹ (kinetic energy 66% Ga and 29% Se), 0.51 from that at 117 cm⁻¹ (74% Se and 16% Ba) and 0.42 from that at 69 cm⁻¹ (64% Ba and 24% Te). The lowest vibration that adds 0.1 or more is at 35 cm⁻¹ (45% Te, 26% Ba, 17% Se and 13% Ga), and adds 0.22. The polar vibrations' mean frequency, weighted by what each adds and taken over inverse squares, is 86 cm⁻¹.", "The lowest optical vibration's kinetic energy is 56% Ba and 36% Te, and the highest one's 72% Ga and 22% Se.", "The structure's symmetry forbids piezoelectricity."]}, "run_times": {"this_property": ["r²SCAN+rVV10 finite-difference Γ-point phonons with their ground state (14 atoms, 48 k-points): 90 s on 16 vCPUs (AMD EPYC).", "r²SCAN DFPT permittivity and Born charges with their ground state (14 atoms, 48 k-points, further k-points of its own for the field's response): 88 s on 16 vCPUs (AMD EPYC).", "Together these used 47 vCPU-minutes."]}}